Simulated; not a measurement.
{"formula": "NaBaInS3", "space_group": "Cmcm", "property": "spin–orbit splittings at the band edges", "method": {"name": "r²SCAN with spin–orbit coupling", "program": "dft", "known_error": "In our tests on 11 semiconductors with no atom heavier than tellurium, r²SCAN's split-off energies were typically 5% under the measured ones (in Carrier and Wei, arXiv:cond-mat/0403409), while its gaps are usually too narrow, and its spin splittings have had only one test against measurement (Sakano et al., arXiv:1205.3005)."}, "notes": ["The bands, and so the gap, were made self-consistent with spin–orbit coupling, with no atom moved.", "The crystal has an inversion, which with time reversal keeps every level twofold, so no band's spins are split.", "Coordinates of k are in the reciprocal axes of the conventional cell.", "The remaining notes are on the crystal's structure and ground state.", "The gap in r²SCAN+rVV10 is typically 20 to 30% too narrow, by our tests."], "values": {"r²SCAN_gap_without_the_coupling_eV": 2.06, "r²SCAN_gap_with_the_coupling_eV": 2.02, "valence_top_at": "Γ", "conduction_bottom_at": "zone-boundary point k = (0, 1, 0)", "valence_spin_splitting_meV": 0, "valence_spin_splitting_coefficient_α_eV_Å": 0, "conduction_spin_splitting_meV": 0, "conduction_spin_splitting_coefficient_α_eV_Å": 0}, "structure": {"cell": {"a": 4.156, "b": 14.119, "c": 10.381}, "sites": [["Na", "4a", 0, 0, 0], ["Ba", "4c", 0, 0.256, 0.25], ["In", "4c", 0, 0.5352, 0.25], ["S", "4c", 0, 0.9303, 0.25], ["S", "8f", 0, 0.3593, 0.5668]], "relaxed_in": "r²SCAN+rVV10", "starting_structure": "a calculated one from the Alexandria database"}, "ground_state": {"method": "r²SCAN+rVV10", "program": "dft", "energy_above_hull_meV_per_atom": 72, "magnetic_order": "none"}, "notes_on_the_results": {"notes": ["Without the coupling, neither edge is a threefold level that lies clear of the other bands, so no split-off energy is given."]}, "run_times": {"this_property": ["r²SCAN single point, 2 runs (12 atoms): 13 s (48 k-points) and 24 s (144 k-points) on 4 vCPUs (Intel Xeon).", "r²SCAN single point with band energies, 2 runs (12 atoms, 48 k-points): 15 s (bands at 13 k-points) and 27 s (bands at 52 k-points) on 4 vCPUs (Intel Xeon).", "r²SCAN+SOC single point with band energies (12 atoms, 48 k-points, with a search for the band edges over many further k-points): 15 s on 16 vCPUs (Intel Xeon).", "Together these used 9.3 vCPU-minutes."]}}